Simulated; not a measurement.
{"formula": "Ti4In2C", "space_group": "I4_1/amd", "property": "magnetic ground state among collinear orders", "method": {"name": "r²SCAN", "program": "dft", "known_error": "On metals with no moment on V to Ni or in an f shell in our tests, it told rightly whether a magnet has a net moment or is an antiferromagnet in 4 of 7, gave moments to 7 of 18 that have no magnetic order, and made weak magnets' moments several times too large. Its competing phases and elements may have used any of our builds. Put on one zero, their energies agreed within 0.13 meV per atom in nine of ten, but about one magnetic run in fifty ended in another state."}, "notes": ["The moments are spins alone, and a site's is that within a sphere whose radius is about 0.4 of its atom's shortest bond.", "A label such as Ti1 counts that element's sites, in the structure's order.", "r²SCAN can give a metal moments that are too large, or that the real one lacks, and can choose the wrong order."], "caution": "Some of these results are doubtful; see the notes after them.", "structure": {"origin_choice": 2, "cell": {"a": 4.208, "c": 25.806}, "sites": [["Ti", "8e", 0, 0.25, 0.1228], ["Ti", "8e", 0, 0.25, 0.7919], ["In", "8e", 0, 0.25, 0.2945], ["C", "4a", 0, 0.75, 0.125]], "relaxed_in": "r²SCAN", "starting_structure": "a calculated one, made by putting other elements into a structure from the Materials Project or the Crystallography Open Database and relaxing it with the learned potential PET-OMat"}, "values": {"magnetic_order": "ferromagnetic", "kind_of_order_is_decided_in_this_method": true, "net_moment_μB_per_formula_unit": 1.43, "magnetisation_T": 0.15, "site_moments_μB": {"Ti1": 0.11, "Ti2": 0.34}, "spin_polarisation_at_fermi_level_percent": -34, "list_of_orders": [{"order": "parallel spins", "energy_meV_per_magnetic_atom": 0}, {"order": "spins opposed in none of the Ti2–Ti2 pairs at 3.02 Å, none at 4.21 Å and all at 4.29 Å", "energy_meV_per_magnetic_atom": 7.6}, {"order": "spins opposed in none of the Ti2–Ti2 pairs at 3.02 Å and half at 4.21 Å (0.5 μB on only 1/4 of the Ti)", "energy_meV_per_magnetic_atom": 16.7}]}, "ground_state": {"method": "r²SCAN", "program": "dft", "energy_above_hull_meV_per_atom": 29}, "notes_on_the_results": {"notes": ["By their coarse meshes of k-points, the list's energies can be several meV off.", "The polarisation is averaged over about 0.1 eV, and is negative since it favours the minority spin.", "This is the lowest state found from ten collinear starts. The list's distances and energies, per magnetic atom, are from rougher runs with fewer k-points, on the structure relaxed from parallel spins. With the two compared states relaxed and with the full k-points, the best other state lies 6.8 meV per magnetic atom higher. The list leaves out further states, from +18.6 up. The atoms that count as magnetic here are half of the Ti."]}}